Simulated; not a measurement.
{"title": "The residual resistivity of WC (WC type) with Ti on sites of W, 11.8 for each 100 of all its sites, which is 24% of its W sites", "composition, at.%": {"W": 38.2, "C": 50.0, "Ti": 11.8}, "the perfect crystal": "WC (WC type), P-6m2 (187)", "series": ["The residual resistivity of WC (WC type) with Ti on sites of W", "The residual resistivity of WC (WC type) with defects, about 12 for each 100 of all the crystal's sites", "The residual resistivity of carbides with Ti on sites of the other element, about 12 for each 100 of all the crystal's sites"], "method": "The Kubo–Greenwood formula, summed by our own script on the levels and velocities of plane-wave PAW DFT in VASP 6.6.1, in r²SCAN, PBEsol and LDA, all on structures that PBEsol relaxed at 520 eV on 2×2×2 k-points. Each method has one self-consistent run on each cell, on 8 other inequivalent k-points, at 400 eV, with a Gaussian smearing of 0.1 eV and the PBE PAW datasets C, Ti_pv and W. The runs have no spin, and no moments were tried. A periodic cell conducts perfectly by itself, so each one's conductivity, as a mean over directions, was summed with an added scattering rate η of 0.1 to 0.5 eV (a Lorentzian's half width), and fitted to 1/(ρ + aη) + cη. The result is the cells' mean ρ, and the extrapolation is our own. The atoms are at rest, so it leaves out phonons, as well as grain boundaries, surfaces, spin–orbit coupling and localisation beyond the cell.", "structures found by": "Three supercells of different shapes each had 102 W and 102 C sites. In each, 24 random W atoms were replaced by Ti. Each cell was shaken and relaxed on the learned potential PET-MAD, and PBEsol then relaxed its atoms and its cell. The disorder is frozen in, and wasn't annealed. We didn't calculate whether the crystal would hold so much, or would hold it in this form, so a real film may instead have other defects, clusters or a second phase.", "our tests": "We compared about 680 of our results with about 3 defects for each 100 sites, in PBEsol, with the dilute limit by another method and program, which they needn't match exactly. In hosts with ample carriers, about 530 defects with no spin gave a median of 0.99 times that limit, with four fifths between 0.78 and 1.22 times, and all between 0.3 and 2.5. Another 70 weak scatterers, whose limit is under 5 µΩ·cm, gave 0.8 to 2.3 times, and 34 that were run with spin 0.2 to 1.9. In semimetals and other hosts with few carriers, 46 gave 0.1 to 3.3 times. That leaves out the cases that we call unresolved and ten whose guests lay in another place, and no larger amount was compared. The functionals share these errors, so their spread is no bound on them.", "lab check": "This method narrowly passed its lab check on crystals. r²SCAN (or PBEsol, for three with moments) was off by a factor of 1.32 on average, where our limit for passing is 1.35, against the measured residual resistivities of 21 crystals with 2 to 26% of vacancies or solutes. It gave 0.6 to 1.3 times the measured value, but 3.5 times for one nitride whose perfect crystal is unstable. It put in the right order all ten pairs that differ only in amount, and whose measured values differ by over 20%. None had interstitials or exchanged atoms, and none was of NiAl, TiN, Ru, Mo, Rh or Ir.", "results": {"r²SCAN": {"the residual resistivity, in µΩ·cm": 111, "the same from each cell alone, µΩ·cm": [129, 96.1, 107], "the same from η of 0.2 to 0.6 eV, µΩ·cm": 112, "the same for the perfect crystal, which should give zero, µΩ·cm": 1.4, "states at the Fermi level, per eV and atom": 0.47, "the perfect crystal's states there": 0.12}, "PBEsol": {"the residual resistivity, in µΩ·cm": 98.7, "the same from each cell alone, µΩ·cm": [113, 86.6, 96.9], "the same from η of 0.2 to 0.6 eV, µΩ·cm": 100, "the same for the perfect crystal, which should give zero, µΩ·cm": 1.1, "states at the Fermi level, per eV and atom": 0.52, "the perfect crystal's states there": 0.15}, "LDA": {"the residual resistivity, in µΩ·cm": 96.5, "the same from each cell alone, µΩ·cm": [110, 84.9, 94.9], "the same from η of 0.2 to 0.6 eV, µΩ·cm": 97.8, "the same for the perfect crystal, which should give zero, µΩ·cm": 0.9, "states at the Fermi level, per eV and atom": 0.52, "the perfect crystal's states there": 0.16}}, "the methods' range, as % of their mean": 14, "the resistivity over the number of defects for each 100 of all the sites, µΩ·cm": {"r²SCAN": 9.4, "PBEsol": 8.4, "LDA": 8.2}, "each element's rough share of the states at the Fermi level within the atoms' spheres, in r²SCAN, %": {"W": 59, "C": 13, "Ti": 28}, "the relaxed cells, in PBEsol": {"density, g/cm³": 13.2, "the perfect crystal's density, g/cm³": 15.8, "swelling over the perfect crystal with as many sites, % by volume (unsure by 0.5 points or more)": 0.3, "the largest principal strain of any cell against the perfect crystal, at equal volumes, % (unsure by up to 2 points)": 0.8, "rms move of the atoms from their sites, Å": 0.03, "shortest and typical distance from an atom of the first element to the nearest of the second, Å": {"Ti–Ti": [2.75, 2.84], "Ti–W": [2.77, 2.8], "Ti–C": [2.14, 2.18], "W–W": [2.8, 2.81], "W–C": [2.13, 2.16], "C–C": [2.69, 2.78]}}, "the first cell": {"vectors, Å": [[8.74, 0.005, -8.422], [5.83, 10.089, 5.612], [7.278, -7.563, 8.421]], "atoms, Å": [["C", 16.01, -5.91, 1.36], ["C", 14.57, -3.37, -1.4], ["C", 4.37, -0.83, 4.18], ["C", 10.2, -5.87, 7.01], ["C", 2.93, 1.69, 1.42], ["C", 11.67, 1.68, -4.19], ["C", 8.75, -3.34, 4.21], ["C", 8.73, -3.35, 7.05], ["C", 17.45, -3.34, 1.37], ["C", 7.28, -0.83, 1.38], ["C", 7.28, -0.82, 4.25], ["C", 7.28, -0.85, 6.99], ["C", 13.09, -5.88, 4.21], ["C", 5.82, 1.68, -1.42], ["C", 5.82, 1.68, 1.42], ["C", 5.83, 1.67, 4.21], ["C", 14.59, 1.68, -1.4], ["C", 4.38, 4.19, 1.39], ["C", 4.38, 4.19, 4.23], ["C", 18.95, -0.82, 4.23], ["C", 11.63, -3.37, 1.38], ["C", 11.63, -3.37, 4.22], ["C", 11.63, -3.37, 7.02], ["C", 10.19, -0.85, -1.42], ["C", 10.19, -0.84, 1.43], ["C", 10.18, -0.84, 4.2], ["C", 10.19, -0.86, 7.0], ["C", 10.2, -0.84, 9.84], ["C", 8.75, 1.66, -4.16], ["C", 8.74, 1.66, -1.44], ["C", 8.74, 1.66, 1.43], ["C", 8.74, 1.68, 4.2], ["C", 8.75, 1.69, 7.01], ["C", 17.49, 1.71, 1.41], ["C", 7.23, 4.2, -1.42], ["C", 7.24, 4.21, 1.39], ["C", 7.28, 4.19, 4.21], ["C", 7.28, 4.2, 7.01], ["C", 13.11, -0.86, 9.86], ["C", 5.82, 6.72, 4.18], ["C", 14.57, 6.73, -1.41], ["C", 14.58, -3.35, 1.39], ["C", 14.58, -3.34, 4.24], ["C", 13.14, -0.82, -1.37], ["C", 13.11, -0.83, 1.37], ["C", 13.05, -0.84, 4.25], ["C", 13.09, -0.89, 6.97], ["C", 11.66, 1.68, -1.46], ["C", 11.66, 1.69, 1.47], ["C", 11.66, 1.69, 4.2], ["C", 11.64, 1.71, 7.0], ["C", 11.64, 1.7, 9.82], ["C", 20.39, 1.69, 4.21], ["C", 10.2, 4.21, -4.18], ["C", 10.26, 4.2, -1.4], ["C", 10.22, 4.18, 1.37], ["C", 10.16, 4.17, 4.23], ["C", 10.18, 4.21, 7.0], ["C", 10.19, 4.21, 9.82], ["C", 16.09, -0.79, 7.04], ["C", 8.78, 6.78, 1.41], ["C", 8.72, 6.75, 4.21], ["C", 8.72, 6.72, 7.01], ["C", 11.64, -3.36, -4.23], ["C", 7.27, 9.24, 4.18], ["C", 1.45, -0.85, 1.42], ["C", 16.02, -0.86, 1.46], ["C", 16.08, -0.84, 4.17], ["C", 14.59, 1.7, 1.39], ["C", 14.58, 1.71, 4.22], ["C", 14.53, 1.72, 7.0], ["C", 14.53, 1.7, 9.85], ["C", 13.12, 4.22, -1.42], ["C", 13.13, 4.22, 1.4], ["C", 13.13, 4.2, 4.2], ["C", 13.12, 4.21, 7.04], ["C", 13.09, 4.21, 9.79], ["C", 7.26, -5.89, 7.06], ["C", 11.67, 6.74, -1.42], ["C", 11.67, 6.75, 1.41], ["C", 11.68, 6.78, 4.18], ["C", 5.82, -3.36, 1.41], ["C", 5.81, -3.38, 4.21], ["C", 10.2, 9.25, 1.42], ["C", 4.39, -0.82, -1.44], ["C", 4.38, -0.83, 1.45], ["C", 17.48, 1.7, 4.21], ["C", 17.5, 1.69, 7.0], ["C", 16.03, 4.21, 1.4], ["C", 16.03, 4.22, 4.21], ["C", 16.02, 4.22, 7.0], ["C", 10.2, -5.88, 4.22], ["C", 14.57, 6.74, 1.4], ["C", 8.74, -3.36, -1.41], ["C", 8.74, -3.36, 1.39], ["C", 13.11, 9.26, -1.4], ["C", 7.28, -0.83, -4.22], ["C", 7.28, -0.83, -1.39], ["C", 18.93, 4.22, 4.2], ["C", 13.09, -5.88, 1.4], ["C", 11.64, -3.36, -1.38], ["C", 10.2, -0.84, -4.21], ["Ti", 2.92, 0.02, -0.01], ["Ti", 8.72, -5.04, 5.62], ["Ti", 7.27, -2.53, 2.81], ["Ti", 18.9, -2.51, 2.81], ["Ti", 8.74, -0.01, 8.43], ["Ti", 7.26, 2.5, -0.02], ["Ti", 14.56, -5.05, 2.82], ["Ti", 13.11, -2.52, -2.81], ["Ti", 13.11, -2.51, 2.8], ["Ti", 11.66, 0.0, 0.01], ["Ti", 11.64, -0.04, 8.42], ["Ti", 10.18, 2.5, -5.61], ["Ti", 10.25, 2.5, 0.0], ["Ti", 8.76, 5.04, -2.78], ["Ti", 8.77, 5.1, 0.01], ["Ti", 8.72, 5.02, 2.76], ["Ti", 14.56, 0.03, 2.83], ["Ti", 14.57, 0.04, 5.63], ["Ti", 14.55, 0.0, 8.38], ["Ti", 13.13, 2.53, 0.01], ["Ti", 11.68, 5.03, 2.82], ["Ti", 11.66, 5.07, 5.58], ["Ti", 10.23, 7.59, 5.62], ["Ti", 16.01, 2.55, 8.43], ["W", 13.11, 2.53, 14.03], ["W", 5.82, -5.03, 5.61], ["W", 4.36, -2.52, 2.8], ["W", 16.01, 2.53, 11.23], ["W", 2.92, 0.0, 2.8], ["W", 8.74, -5.04, 2.83], ["W", 8.74, -5.04, 8.43], ["W", 7.28, -2.51, 0.02], ["W", 7.28, -2.52, 5.6], ["W", 13.1, -7.55, 2.81], ["W", 5.81, 0.01, -2.81], ["W", 5.82, 0.0, 0.0], ["W", 5.82, 0.0, 2.81], ["W", 5.83, -0.01, 5.63], ["W", 4.36, 2.51, 0.0], ["W", 4.38, 2.51, 2.81], ["W", 11.64, -5.03, 0.0], ["W", 11.63, -5.05, 2.81], ["W", 11.63, -5.05, 5.61], ["W", 10.2, -2.52, -2.81], ["W", 10.19, -2.52, 0.0], ["W", 10.18, -2.53, 2.81], ["W", 10.18, -2.52, 5.62], ["W", 10.19, -2.53, 8.44], ["W", 8.74, 0.0, -5.61], ["W", 8.74, 0.0, -2.8], ["W", 8.72, 0.01, 0.0], ["W", 8.74, 0.01, 2.81], ["W", 8.74, 0.0, 5.63], ["W", 7.28, 2.52, -2.81], ["W", 7.28, 2.52, 2.78], ["W", 7.29, 2.52, 5.61], ["W", 5.83, 5.02, -0.01], ["W", 5.82, 5.03, 2.79], ["W", 5.83, 5.04, 5.61], ["W", 14.57, -5.04, 0.02], ["W", 13.11, -2.51, 0.01], ["W", 13.08, -2.53, 5.59], ["W", 11.67, 0.0, -2.78], ["W", 11.65, 0.0, 2.79], ["W", 11.65, 0.0, 5.63], ["W", 11.64, 0.0, 11.2], ["W", 10.21, 2.52, -2.8], ["W", 10.19, 2.52, 2.78], ["W", 10.19, 2.54, 5.6], ["W", 10.2, 2.55, 8.41], ["W", 8.73, 5.05, 5.57], ["W", 8.73, 5.05, 8.41], ["W", 7.28, 7.57, 2.77], ["W", 7.27, 7.56, 5.6], ["W", 16.02, -2.52, 0.01], ["W", 16.04, -2.51, 2.85], ["W", 14.59, -0.01, 0.03], ["W", 13.12, 2.52, -2.79], ["W", 13.12, 2.53, 2.79], ["W", 13.12, 2.54, 5.61], ["W", 13.11, 2.55, 8.42], ["W", 13.1, 2.53, 11.22], ["W", 11.67, 5.05, -2.82], ["W", 11.65, 5.07, 0.02], ["W", 11.65, 5.05, 8.39], ["W", 10.22, 7.57, 0.0], ["W", 10.2, 7.6, 2.83], ["W", 17.48, 0.0, 2.79], ["W", 17.48, 0.02, 5.61], ["W", 16.03, 2.52, 0.0], ["W", 16.03, 2.53, 2.81], ["W", 16.02, 2.54, 5.63], ["W", 14.56, 5.05, -0.01], ["W", 14.57, 5.05, 2.8], ["W", 14.57, 5.05, 5.61], ["W", 13.11, 7.58, -2.82], ["W", 13.11, 7.58, 0.0], ["W", 13.11, 7.57, 2.81], ["W", 18.93, 2.54, 2.8], ["W", 18.93, 2.53, 5.61], ["W", 17.48, 5.06, 2.8], ["W", 16.02, 7.57, -0.01]]}, "run_times": ["relaxations with the learned potential PET-MAD, and not DFT, 4 runs (204 atoms): 20 to 23 s each on 4 vCPUs (Intel Xeon).", "PBEsol relaxation, in VASP, 4 runs (204 atoms): 679 to 2,775 s each on 32 vCPUs (AMD EPYC).", "r²SCAN single point with optical matrix elements, in VASP, 6 runs (204 atoms): 1,204 to 2,049 s each on 32 vCPUs (AMD EPYC).", "PBEsol single point with optical matrix elements, in VASP, 6 runs (204 atoms): 882 to 1,986 s each on 32 vCPUs (AMD EPYC, Intel Xeon).", "LDA single point with optical matrix elements, in VASP, 6 runs (204 atoms): 912 to 2,145 s each on 32 vCPUs (AMD EPYC, Intel Xeon)."]}